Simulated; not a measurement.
{"film": "amorphous Y₂Si₂O₇", "guest": "Ag", "charge": "0", "method": "Plane-wave PAW DFT in our DFT code, at Γ, in fixed periodic cells with one added atom of the guest. Many starts were proposed by a learned potential, and r²SCAN found every structure here, with a cutoff of 330 eV, coarse grids and a held total spin. Energies are single points at those structures, with a free spin and the program's search for lower electronic states, in r²SCAN, r²SCAN+rVV10 and PBEsol at 570 eV, and in HSE06 and DD-PBE0 at 510 eV. (The cutoffs are smooth, and the program's warnings quote their upper ends, 10% higher.) Another method may prefer another site, spin or path than r²SCAN's. DD-PBE0 is PBE0 with 1/ε∞ of exact exchange, here 0.32. A full shell with a wide gap was tested for a magnetic state only in r²SCAN. There is no spin–orbit coupling, and no thermal or zero-point term. A cell's highest filled and lowest empty Kohn–Sham levels are given where they lie at the guest, shifted for its images, which can put them outside the gap.", "cells": "The film is modelled by 5 periodic cells, with no surface, which were chosen from 8 for a low energy and a wide gap. They were quenched from the melt, with springs to keep hot anions from pairing: 5 by the learned potential NEP89, under 1 GPa, at a median of about 9 K/ps. The learned potential PET-MAD-S 1.6 then annealed each briefly and kept whichever of 210 or more local disturbances lowered it, and r²SCAN+rVV10 relaxed it to zero stress. This record uses 2 of them.", "check_against_measurements": "This film and charge haven't been checked. In the method's main check, which it missed, singly charged ions' barriers in SiO₂ and As₂Se₃ were about a quarter too low. Six looser comparisons were from 56% too low to 31% too high, and four disputed or doubtful measurements were missed by factors of 2 to 9.", "known_errors": "Cells' barriers scatter by a median 21% of their mean. A missed chain leaves a barrier too high, and a missed site too low. Searched twice as hard from another seed, 11 barriers under 2.8 eV moved by a mean of 7% (37% at worst). Higher ones are usually too high: 11 moved by a mean of 12% (39% at worst), mostly downwards. The RPA, at r²SCAN's structures, differed from 113 full shells' barriers by a mean of 4%, and VASP's r²SCAN from 14 barriers by 1%. In cells four times as large, 9 barriers at charge +1 moved by a mean of 1.4%, and 3 other saddles weren't found again. Real films have rarer and deeper traps, and other defects, than a few small cells do.", "film_alone": {"atoms_in_a_cell": {"O": 70, "Si": 20, "Y": 20}, "density_g_per_cm3": 4.04, "r²SCAN_permittivity_at_Γ_as_a_median_of_three_cells": {"static": 10.99, "optical": 3.09}, "gap_at_Γ_eV": {"r²SCAN": 4.9, "r²SCAN+rVV10": 4.79, "PBEsol": 4.26, "HSE06": 6.02, "DD-PBE0": 7.46}}, "definitions": "A cell's barrier is the highest top on the lowest chain of hops found that takes the guest from its lowest site to a site at least 10 Å away, and counts from the lowest site. The search, in r²SCAN, pulled the guest from the low sites in many directions, ran elastic bands between some of them, converged the saddles that mattered, and relaxed to both sides of each. The other methods were run only at the first site and r²SCAN's one or two highest tops, so they can miss their own highest. It's that atom's own barrier, with no field and no other defect. The charge is the whole cell's, and the barrier has no correction for its images. The film's strain energy is that of its atoms as they stand, with the guest taken away, over the untouched film. Its lasting change compares the last site with the first, each emptied and relaxed. Two of the film's atoms count as bonded up to 0.33 Å over their covalent radii's sum, unless both are Si, Ge, B or P and they share two or more N, O or C neighbours. A bond is listed as broken or made only if their distance also changes by over 0.5 Å, and a metal's contacts with metals, Si or Ge aren't listed.", "this_charge's_mean_energy_over_the_stablest_at_mid-gap_eV": {"r²SCAN": 1.48, "HSE06": 1.75}, "mean_barrier_eV": {"r²SCAN+rVV10": 2.43, "PBEsol": 2.09, "HSE06": 2.56, "DD-PBE0": 2.63}, "methods_spread_percent_of_r²SCAN's": 22, "methods_agree_on_the_cells'_order": true, "rates": {"about": "log₁₀ of the rate a second of such a move, from each method's mean barrier, with an assumed prefactor of 10¹³ a second, no field, and the film and the charge unchanged. An error of 0.2 eV is 1.5 powers of ten at 400 °C.", "100 °C": {"r²SCAN": -20.0, "r²SCAN+rVV10": -19.8, "PBEsol": -15.2, "HSE06": -21.6, "DD-PBE0": -22.5, "r²SCAN's_slowest_and_fastest_cells": [-24.2, -15.7]}, "400 °C": {"r²SCAN": -5.3, "r²SCAN+rVV10": -5.2, "PBEsol": -2.6, "HSE06": -6.2, "DD-PBE0": -6.7, "r²SCAN's_slowest_and_fastest_cells": [-7.6, -2.9]}}, "by_cell": {"cell 1": {"search": "13 paths that a learned potential proposed, 203 pulls and 11 bands met 75 sites and 34 converged saddles, in 7,932 force calls, of which the last 3,856 gained little or nothing.", "barrier_eV": {"r²SCAN": 2.75, "r²SCAN+rVV10": 2.74, "PBEsol": 2.41, "HSE06": 2.88, "DD-PBE0": 2.94}, "r²SCAN": {"lowest_site": {"film's_bonds_changed": "none", "neighbours_Å": "O 2.38, Si 2.98", "guest's_Bader_charge_e": 0.12, "cell's_moment_μB": 1.0, "guest's_Hirshfeld_moment_μB": 0.42, "highest_filled_level": {"over_the_film's_valence_edge_eV": 3.35, "share_on_the_guest": 0.45}, "film's_strain_energy_eV": 0.24, "atoms_within_3.6_Å_of_the_guest_xyz": "O -1.49 1.86 0.14; O 1.49 -0.72 -2.31; O 0.83 1.99 -2.04; Si 0.29 -1.54 2.53; O -1.54 0.35 -2.55; O -1.31 -1.51 2.26; O 1.09 -2.48 1.42; O 0.91 -0.13 3.07; O -2.94 -1.19 -0.72; O 2.77 1.55 0.83; Y 2.90 0.75 -1.59; Si -2.40 -0.94 -2.21; O 0.73 3.21 1.24; Y -1.60 2.49 -1.93; Si -2.20 2.37 1.47; O -1.85 1.42 2.72; Y 2.07 -2.58 -1.41"}, "highest_top": {"distance_from_the_lowest_site_Å": 4.4, "film's_bonds_changed_since_then": {"broken": {"Y–O": 2}, "made": {"Y–O": 2}}, "guest's_Bader_charge_e": 0.09, "cell's_moment_μB": 1.0, "guest's_Hirshfeld_moment_μB": 0.34, "highest_filled_level": {"over_the_film's_valence_edge_eV": 2.81, "share_on_the_guest": 0.37}, "lowest_empty_level": {"over_the_film's_valence_edge_eV": 3.75, "share_on_the_guest": 0.35}, "film's_strain_energy_eV": 2.23, "atoms_within_3.6_Å_of_the_guest_xyz": "O 0.83 -1.71 1.43; O 1.40 1.17 -1.62; Si 0.64 -0.03 -2.45; O -0.76 0.13 2.46; O 1.01 -1.50 -1.85; Si -0.63 -1.46 2.07; O -0.90 0.30 -2.67; Y 0.88 2.73 -0.04; O 2.00 1.52 1.45; O -0.86 2.52 1.43; Y -2.92 -0.76 -0.38; Si -1.78 1.38 2.06; O -1.98 -1.97 1.27; O -2.94 1.01 0.95; O 3.27 -0.96 0.33; Y 1.85 -2.90 -0.23"}, "hops": [{"top_eV": 2.38, "neighbours_at_the_top_Å": "O 2.01, O 2.23, O 2.54, O 2.55, Y 2.78", "next_site_eV": 1.8, "neighbours_there_Å": "O 2.02, O 2.07, O 2.57", "guest_moves_Å": 3.8, "film's_largest_move_Å": 1.6, "lesser_sites_passed": 1}, {"top_eV": 2.6, "neighbours_at_the_top_Å": "O 2.15, O 2.38, O 2.39, O 2.52, O 2.62, Y 2.84", "next_site_eV": 2.14, "guest_moves_Å": 1.6, "film's_largest_move_Å": 1.4, "lesser_sites_passed": 2}, {"top_eV": 2.75, "next_site_eV": 1.58, "neighbours_there_Å": "O 2.16, O 2.54, O 2.62, O 2.65, Y 2.80, Y 3.00", "guest_moves_Å": 3.3, "film's_largest_move_Å": 1.1, "lesser_sites_passed": 2}, {"top_eV": 2.58, "neighbours_at_the_top_Å": "O 2.30, O 2.30, O 2.33, O 2.39, O 2.46, Si 2.52, O 2.62, Y 2.88", "next_site_eV": 0.61, "neighbours_there_Å": "O 2.34, O 2.41, O 2.62, Y 2.84, Y 3.07, Y 3.30", "guest_moves_Å": 4.8, "film's_largest_move_Å": 0.7, "lesser_sites_passed": 1}, {"top_eV": 1.97, "neighbours_at_the_top_Å": "O 2.16, O 2.47, Si 2.69, Y 2.91, Y 3.08", "next_site_eV": 1.17, "neighbours_there_Å": "O 2.40, O 2.52, O 2.52, O 2.62, Y 2.91, Y 3.17", "guest_moves_Å": 3.5, "film's_largest_move_Å": 1.8, "lesser_sites_passed": 1}, {"top_eV": 2.06, "neighbours_at_the_top_Å": "O 2.20, O 2.34, O 2.63, O 2.69, Y 2.72, Y 3.02", "next_site_eV": 1.46, "neighbours_there_Å": "O 2.36, O 2.39, O 2.40, O 2.53, Y 3.02", "guest_moves_Å": 3.1, "film's_largest_move_Å": 0.6}], "film's_bonds_changed_at_the_end": {"broken": {"Y–O": 3}, "made": {"Y–O": 3}}, "lasting_change_in_the_film_eV": 0.28}}, "cell 2": {"search": "159 pulls and 6 bands met 70 sites and 16 converged saddles, in 6,270 force calls, of which the last 3,917 gained little or nothing.", "barrier_eV": {"r²SCAN+rVV10": 2.11, "PBEsol": 1.78, "HSE06": 2.24, "DD-PBE0": 2.32}, "r²SCAN": {"lowest_site": {"film's_bonds_changed": {"broken": {"Y–O": 8, "Si–O": 2}, "made": {"Y–O": 8, "Si–O": 2}}, "neighbours_Å": "O 2.41, O 2.58, O 2.61, Y 2.91", "guest's_Bader_charge_e": 0.11, "cell's_moment_μB": 1.0, "guest's_Hirshfeld_moment_μB": 0.42, "highest_filled_level": {"over_the_film's_valence_edge_eV": 2.71, "share_on_the_guest": 0.47}, "lowest_empty_level": {"over_the_film's_valence_edge_eV": 3.74, "share_on_the_guest": 0.41}, "film's_strain_energy_eV": -0.09, "atoms_within_3.6_Å_of_the_guest_xyz": "O -0.57 -1.86 -1.42; O 1.73 -1.91 -0.05; O -0.32 2.22 -1.33; O 0.88 0.31 -2.65; O 0.30 -0.26 2.87; Y -1.55 1.03 2.24; Si 0.62 -2.81 -0.83; O 2.73 0.25 1.30; O 1.14 2.87 0.82; Si -0.20 3.23 -0.04; Si 1.88 0.02 2.66; Si 0.04 1.75 -2.83; O -1.36 2.96 1.01; O -3.42 -0.74 0.28"}, "highest_top": {"distance_from_the_lowest_site_Å": 7.4, "film's_bonds_changed_since_then": {"broken": {"Y–O": 1}, "made": {"Y–O": 1}}, "neighbours_Å": "O 2.20, O 2.35, Si 2.54, O 2.54, O 2.61, Y 2.73, Y 2.87", "guest's_Bader_charge_e": 0.11, "cell's_moment_μB": 1.0, "guest's_Hirshfeld_moment_μB": 0.32, "highest_filled_level": {"over_the_film's_valence_edge_eV": 3.54, "share_on_the_guest": 0.34}, "lowest_empty_level": {"over_the_film's_valence_edge_eV": 4.22, "share_on_the_guest": 0.28}, "film's_strain_energy_eV": 0.79}, "hops": [{"top_eV": 1.84, "neighbours_at_the_top_Å": "O 2.32, O 2.40, O 2.47, O 2.57, O 2.69, Y 2.89", "next_site_eV": 0.89, "neighbours_there_Å": "O 2.38, O 2.59, Si 2.64, Y 2.81, Y 2.95, Y 3.03, Y 3.17", "guest_moves_Å": 4.5, "film's_largest_move_Å": 0.7}, {"top_eV": 1.97, "neighbours_at_the_top_Å": "O 2.22, O 2.26, O 2.51, O 2.66, Y 2.79, Y 2.85, Y 2.89", "next_site_eV": 0.24, "neighbours_there_Å": "O 2.46, O 2.52, O 2.67, Y 3.05, Y 3.07", "guest_moves_Å": 4.5, "film's_largest_move_Å": 0.4}, {"neighbours_at_the_top_Å": "O 2.20, O 2.35, Si 2.54, O 2.54, O 2.61, Y 2.73, Y 2.87", "next_site_eV": 1.23, "neighbours_there_Å": "O 2.25, O 2.41, O 2.49, O 2.62, Si 2.62, O 2.65, Y 2.85", "guest_moves_Å": 2.9, "film's_largest_move_Å": 0.9, "lesser_sites_passed": 1}, {"top_eV": 1.41, "neighbours_at_the_top_Å": "O 2.26, O 2.39, Si 2.54, O 2.69, O 2.70", "next_site_eV": 0.44, "neighbours_there_Å": "O 2.26, O 2.41, O 2.69, O 2.69, Y 2.97, Y 2.98", "guest_moves_Å": 3.2, "film's_largest_move_Å": 1.2, "lesser_sites_passed": 1}, {"top_eV": 0.65, "neighbours_at_the_top_Å": "O 2.40, O 2.50, O 2.63, Y 2.82", "next_site_eV": 0.31, "neighbours_there_Å": "O 2.56, O 2.57, O 2.70, Y 3.05", "guest_moves_Å": 2.3, "film's_largest_move_Å": 1.3}], "film's_bonds_changed_at_the_end": {"broken": {"Y–O": 1}, "made": {"Y–O": 2}}, "lasting_change_in_the_film_eV": -0.01}}}, "run_times": ["further relaxations at one charge, in r²SCAN at the searches' cutoff, in our DFT code, 2 runs (111 atoms): 78 to 122 s each on one H100.", "a stretch of the search for hops, in r²SCAN at the searches' cutoff, in our DFT code, 3 runs (111 atoms): 562 to 1,121 s each on one H100.", "searches for saddles and their ends with a learned potential, and not DFT, 2 runs (111 atoms): 419 to 462 s each on one shared H100.", "saddles from proposed paths, in r²SCAN at the searches' cutoff, in our DFT code (111 atoms): 224 s on one H100.", "bands that could complete a lower chain, in r²SCAN at the searches' cutoff, in our DFT code (111 atoms): 56 s on one H100.", "single points in r²SCAN, with the search for lower states, in our DFT code, 8 runs (110 to 111 atoms): 66 to 826 s each on 8 vCPUs (AMD EPYC 9755).", "single points in r²SCAN, then r²SCAN+rVV10, then PBEsol, with the search for lower states, in our DFT code, 6 runs (111 atoms): 192 to 436 s each on 8 vCPUs (AMD EPYC 9755).", "single points in HSE06, then DD-PBE0, with the search for lower states, in our DFT code, 6 runs (111 atoms): 25 to 68 s each on one H100.", "relaxations of the film with the guest taken out, in r²SCAN at the searches' cutoff, in our DFT code, 2 runs (110 atoms): 229 to 270 s each on 4 vCPUs (AMD EPYC 9755)."]}